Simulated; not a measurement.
{"reaction": "In(NCO)3 → In(NCO)2 + NCO", "what": "Loss of NCO from tris(isocyanato)indium as a radical, in the gas", "ligands": {"NCO": "isocyanato"}, "about": "Each species is calculated as one uncharged molecule in vacuum, in its lowest form found, whatever its form in a real solid, liquid or vapour. Molecules are chosen to fill series, and some have never been made.", "series": ["Loss of NCO from M(NCO)3 as a radical, in the gas", "Loss of X from InX3 as a radical, in the gas", "Loss of NCO from In(NCO)Z2 as a radical, in the gas"], "method": {"program": "The DFT code, in Gaussian basis sets, with all electrons and scalar relativity (X2C).", "structures": "Shapes, conformers and spins were searched with the learned potential OrbMol-v2. The lowest few of each spin were then relaxed in PBE0-D3(BJ), which also gave the harmonic vibrations. That used x2c-TZVPPall on C and H, and the energies' basis on other atoms.", "energies": "Single points on those structures, each with a search for lower electronic states, in x2c-TZVPPall (quadruple zeta from K on) with added diffuse functions, and with no counterpoise correction. Open shells are unrestricted, and so is a singlet where that lowers it. Each species has the spin that is lowest in ωB97M-V, which is the main method. ωB97M(2) is a double hybrid.", "CCSD(T)": "On restricted Hartree–Fock orbitals, in x2c-TZVPPall, plus MP2's change on going to x2c-QZVPPall with added diffuse functions. Hf to Hg instead have cc-pwCVTZ-PP and cc-pwCVQZ-PP, with core potentials. The valence is correlated, with any shells just under it, and the rest is frozen. It isn't extrapolated to a complete basis.", "thermal_terms": "An ideal gas at 1 bar, of rigid rotors with PBE0-D3(BJ)'s unscaled harmonic vibrations. The entropy of modes under about 100 cm⁻¹ is damped by Grimme's formula. Only one conformer counts, so entropies and free energies of floppy molecules are rough. All the methods share these terms, and the spin–orbit shift.", "charges_and_bond_orders": "Intrinsic charges and spin populations come from the DFT code's own form of intrinsic atomic orbitals, and bond orders are Wiberg–Mayer indices in similar orbitals.", "spin_orbit_coupling": "Its shift is that of self-consistent two-component PBE0, in a triple-zeta basis with spin–orbit core potentials on heavy atoms. A light degenerate radical has its first-order lowering instead, and a free F, Cl or Br atom has its hydride's shift plus that lowering (an atom's from the DFT code's built-in PBE atom)."}, "check_against_measurements": "This reaction counts as unchecked, as the check had too few cases like it. On 36 measured main-group bond enthalpies (nearly all to H, halogens or alkyls, and none of them to Ga or In), ωB97M-V is off by a mean of 10 kJ/mol (3.1%), and passes the marks that were set beforehand.", "check_of_the_search": "Of 139 random reactions that were searched again, with 2.5 times the effort and other random starts, 0 of 263 species and 2 of 32 saddles came out over 4 kJ/mol lower. The largest fall in a barrier was 41 kJ/mol (13%). The reaction enthalpies moved by a mean of 0.1 kJ/mol (0.04%). That leaves out 1 whose repeat hadn't ended.", "products_less_reactants": {"enthalpy_at_298_K_kJ_per_mol": {"ωB97M-V": 344.1, "PBE0-D3(BJ)": 334.1, "r²SCAN-D4": 320.7, "ωB97M(2)": 350.3, "CCSD(T)": 345.2}, "agreement": "The 5 values agree on its sign. They span 30 kJ/mol, or 9% of ωB97M-V's.", "its_parts_kJ_per_mol": {"ωB97M-V electronic energy": 353.4, "spin–orbit shift": -0.5, "PBE0-D3(BJ) zero-point energy": -9.6, "heating to 298 K": 0.8}, "PBE0-D3(BJ)_entropy_at_298_K_J_per_mol_K": 164, "ωB97M-V_Gibbs_energy_at_1_bar_kJ_per_mol": {"298 K": 295, "500 K": 260, "700 K": 224}, "D3(BJ)_dispersion's_part_of_PBE0's_value_kJ_per_mol": 5.8}, "the_broken_bond_in_PBE0-D3(BJ)": {"ligand": "NCO", "distances_Å": {"In–N": 2.0}, "bond_order": 0.76, "relaxed_force_constant_N_per_m": 270, "ligand's_intrinsic_charge_e": -0.46, "ligand's_Bader_charge_e": -0.61, "electronic_energy_to_part_the_unrelaxed_fragments_kJ_per_mol": 359, "their_relaxation_afterwards_kJ_per_mol": {"the rest": -15, "the ligand": -2}}, "ceilings_on_the_rate": {"method": "A rough ceiling, as no path was searched: the equilibrium constant, times the rate at which the two products would rejoin if every collision of hard spheres 5 Å across did so, and at most kT/h. A barrier to rejoining, a change of spin or the need to line up makes the real rate lower, perhaps by powers of ten. It's the forward rate alone, in the high-pressure limit, so a small molecule at a reactor's pressure can be far slower, and a surface far faster. The rates aren't checked against measurements, and an error of 10 kJ/mol changes one 8-fold at 300 °C. The methods share their entropies, whose error can be tenfold too, and isn't in the spread.", "200 °C": {"log10_of_the_rate_per_s": {"ωB97M-V": -19.4, "PBE0-D3(BJ)": -18.3, "r²SCAN-D4": -16.8, "ωB97M(2)": -20.1, "CCSD(T)": -19.5}, "spread_across_methods_in_powers_of_ten": 3.3, "in_ωB97M-V": {"set_by": "the products' parting", "ΔH_kJ_per_mol": 343, "log10_of_the_prefactor_of_exp(−ΔH/RT)_per_s": 18.5}}, "300 °C": {"log10_of_the_rate_per_s": {"ωB97M-V": -12.7, "PBE0-D3(BJ)": -11.8, "r²SCAN-D4": -10.6, "ωB97M(2)": -13.3, "CCSD(T)": -12.8}, "spread_across_methods_in_powers_of_ten": 2.7, "in_ωB97M-V": {"set_by": "the products' parting", "ΔH_kJ_per_mol": 342, "log10_of_the_prefactor_of_exp(−ΔH/RT)_per_s": 18.4}}, "400 °C": {"log10_of_the_rate_per_s": {"ωB97M-V": -8.0, "PBE0-D3(BJ)": -7.3, "r²SCAN-D4": -6.2, "ωB97M(2)": -8.5, "CCSD(T)": -8.1}, "spread_across_methods_in_powers_of_ten": 2.3, "in_ωB97M-V": {"set_by": "the products' parting", "ΔH_kJ_per_mol": 341, "log10_of_the_prefactor_of_exp(−ΔH/RT)_per_s": 18.4}}}, "species": [{"species": "In(NCO)3", "name": "tris(isocyanato)indium", "formula": "C3InN3O3", "spin": "singlet", "starts_relaxed": {"by the learned potential": 32, "by DFT, until clearly higher": 2}, "in_PBE0-D3(BJ)": {"bonds_to_the_centre": [{"ligand": "NCO", "count": 3, "distances_Å": {"In–N": 2.0}, "bond_order": 0.76, "relaxed_force_constant_N_per_m": 270, "ligand's_intrinsic_charge_e": -0.46}], "angles_degrees": {"N–In–N": [120]}, "centre's_charge_e": {"intrinsic": 1.37, "Bader": 1.84}, "dipole_moment_D": 0.01, "highest_filled_level_eV": -9.02, "orbital_gap_eV": 6.46, "zero_point_energy_kJ_per_mol": 103.7, "entropy_at_298_K_J_per_mol_K": 448, "strongest_harmonic_infrared_bands_[cm⁻¹,km/mol]": [[147, 53], [473, 160], [680, 76], [1424, 84], [2323, 4770]], "atoms_Å": "In 0.000 0.000 0.000; O -3.122 0.203 -2.604; C -2.175 0.469 -1.984; N -1.191 0.822 -1.380; O 2.550 3.152 0.384; C 2.034 2.118 0.518; N 1.559 1.026 0.717; O 0.578 -3.369 2.214; C 0.143 -2.595 1.463; N -0.370 -1.849 0.664"}}, {"species": "In(NCO)2", "name": "bis(isocyanato)indium", "formula": "C2InN2O2", "spin": "doublet", "⟨S²⟩_in_ωB97M-V": 0.754, "starts_relaxed": {"by the learned potential": 32, "by DFT, until clearly higher": 3}, "in_PBE0-D3(BJ)": {"bonds_to_the_centre": [{"ligand": "NCO", "count": 2, "distances_Å": {"In–N": 2.052}, "bond_order": 0.78, "relaxed_force_constant_N_per_m": 211, "ligand's_intrinsic_charge_e": -0.45}], "angles_degrees": {"N–In–N": [111]}, "centre's_charge_e": {"intrinsic": 0.91, "Bader": 1.22}, "centre's_intrinsic_spin_population": 0.71, "dipole_moment_D": 2.5, "highest_filled_level_eV": -7.17, "orbital_gap_eV": 2.61, "zero_point_energy_kJ_per_mol": 67.3, "entropy_at_298_K_J_per_mol_K": 380, "strongest_harmonic_infrared_bands_[cm⁻¹,km/mol]": [[427, 109], [648, 31], [674, 31], [1400, 32], [2288, 3742]], "atoms_Å": "In 0.000 0.000 0.000; O 0.878 1.945 3.493; C 0.896 1.152 2.637; N 0.964 0.296 1.787; O 0.152 -2.842 -2.941; C 0.378 -2.263 -1.953; N 0.660 -1.715 -0.915"}}, {"species": "NCO", "name": "the neutral radical of the isocyanato ligand", "formula": "CNO", "smiles": "[N]=C=O", "spin": "doublet", "⟨S²⟩_in_ωB97M-V": 0.764}], "run_times": ["search over shapes, conformers and spins, with the learned potential OrbMol-v2, 3 runs (3 to 10 atoms): 10 to 63 s each on 4 vCPUs (AMD EPYC).", "PBE0-D3(BJ) relaxations and vibrations, in the DFT code (10 atoms): 308 s on 8 vCPUs (AMD EPYC).", "single points in four functionals, with PBE0's charges and bond orders, in the DFT code (10 atoms): 83 s on 8 vCPUs (AMD EPYC).", "PBE0-D3(BJ) relaxations and vibrations, in the DFT code, 2 runs (3 to 7 atoms): 67 to 559 s each on 4 vCPUs (AMD EPYC, Intel Xeon).", "single points in four functionals, with PBE0's charges and bond orders, in the DFT code, 2 runs (3 to 7 atoms): 20 to 85 s each on 4 vCPUs (AMD EPYC).", "PBE0 single points without and with spin–orbit coupling, in the DFT code, 3 runs (3 to 10 atoms): 14 to 52 s each on 4 vCPUs (AMD EPYC).", "CCSD(T) in a triple-zeta basis, and MP2 in a quadruple-zeta one, in the DFT code, 2 runs (7 to 10 atoms): 152 to 172 s each on 16 vCPUs (AMD EPYC).", "CCSD(T) in a triple-zeta basis, and MP2 in a quadruple-zeta one, in the DFT code (3 atoms): 20 s on 4 vCPUs (AMD EPYC).", "PBE0-D3(BJ) single points of the two unrelaxed fragments, in the DFT code (7 atoms): 11 s on 4 vCPUs (AMD EPYC)."]}